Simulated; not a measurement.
{"material": "amorphous Ti₄₅Ge₃₂Nb₂₃ oxide", "family": "optical oxide films and glasses", "design": {"base": "Ti", "second": "Ge", "second_percent": 32, "third": "Nb", "third_percent": 23, "fourth": null, "fourth_percent": 0}, "nominal_atomic_percent": {"Ge": 10.27, "Nb": 7.38, "O": 67.9, "Ti": 14.45}, "method": "One cell of this glass, which learned potentials quenched from the melt and DFT then relaxed. One cell's values scatter about the glass's. Springs kept the hot anions from pairing. So fast a quench leaves more disorder than a real glass has, and the composition may really crystallise or unmix. VASP then calculated the cells in r²SCAN+rVV10 at one k-point, without spin. A cell counts as relaxed if no force is over 0.15 eV/Å. A learned potential proposes how the ions follow a strain or a field, and directions in which it slides are pinned. That can leave one cell's modulus a fifth too high. The moduli are Voigt's averages, an upper bound. Neighbours are counted within 1.32 times the cation's usual distance to its three nearest anions, and their means are over the cations. The mean bond length averages each kind of bond's median. The formation energy is from the elements' crystals and molecules, whose runs had their own cutoff and k-meshes, with no correction. The electrons' responses are plain r²SCAN's. The spectrum is of independent electrons on a finer mesh, with the empty bands raised by HSE06's shift. Tauc's line is fitted where α is 30,000 to 200,000 per cm, and no gap is given where it ends well below the cells' lowest transitions. The index is at 633 nm, from ε∞ in a finite field, with that spectrum's dispersion.", "check_against_measurements": {"summary": "Against measurements on dense films and bulk glasses of oxides and oxynitrides, this method's mean error, and its root-mean-square error in a change, were: density 1% low and 5% (45 cases); Young's modulus 18% low and 21% (29 cases); index 1% high and 3% (34 cases); dielectric constant κ 3% low and 37% (76 cases); Tauc gap 13% low and 23% (31 cases, and 1 with no value). Over amorphous materials of all sorts, they were 1% high and 2% for 50 bond lengths, and 1% high and 13% for 53 coordination numbers. No formation energy or thermal conductivity was compared.", "properties": {"density": {"bar": "met", "least_change_taken_as_resolved": "12%"}, "Young's modulus": {"bar": "missed, with an error in a change of 21% (23% among films), against a bar of 11% and 64% for predicting no change", "least_change_taken_as_resolved": "26%"}, "refractive index": {"bar": "missed, with an error in a change of 4.1% among films, against a bar of 3.5% and 19% for predicting no change", "least_change_taken_as_resolved": "7%"}, "dielectric constant κ": {"bar": "missed, with an error in a change of 37% (45% among films), against a bar of 15% and 90% for predicting no change", "least_change_taken_as_resolved": "57%"}, "Tauc gap": {"bar": "missed, with an error in a change of 23%, against a bar of 9% and 39% for predicting no change", "least_change_taken_as_resolved": "26%"}, "mean bond length": {"bar": "missed, with an error in a change of 2.7% among films, against a bar of 2% and 22% for predicting no change", "least_change_taken_as_resolved": "4%"}, "mean coordination number": {"bar": "missed, with an error in a change of 13% (15% among films), against a bar of 10% and 69% for predicting no change", "least_change_taken_as_resolved": "17%"}}}, "atoms_in_the_cell": {"Ge": 10, "Nb": 8, "O": 68, "Ti": 14}, "density_g_per_cm3": 4.179, "youngs_modulus_gpa": 98.06, "mean_coordination": 5.062, "mean_bond_length_angstrom": 1.901, "formation_energy_ev_per_atom": -2.681, "static_dielectric_constant": 19.071, "refractive_index": 2.13, "tauc_gap_ev": 4.133, "bulk_modulus_gpa": 72.191, "shear_modulus_gpa": 38.497, "electronic_dielectric_constant": 4.32, "hse06_gap_between_levels_at_gamma_ev": 4.267, "failures": [], "structure_from_the_learned_potential": {"cubic_cell_side_angstrom": 10.839, "positions_angstrom": {"Ge": [[8.958, 3.688, 8.046], [8.831, 4.357, 1.068], [10.334, 6.731, 1.896], [4.29, 6.411, 0.359], [8.934, 7.783, 8.104], [9.692, 1.611, 10.15], [5.071, 8.942, 2.158], [6.81, 0.449, 0.91], [7.806, 2.208, 5.414], [5.872, 3.415, 10.778]], "Nb": [[0.137, 4.191, 3.712], [1.089, 7.489, 9.895], [9.389, 0.947, 2.653], [5.57, 4.878, 5.256], [7.231, 9.796, 6.31], [3.452, 4.255, 2.286], [4.382, 1.974, 6.364], [5.925, 8.557, 9.67]], "O": [[10.776, 0.309, 1.372], [7.174, 3.933, 0.977], [3.93, 8.832, 3.442], [10.68, 4.02, 8.113], [9.301, 6.679, 6.807], [9.346, 4.226, 2.763], [10.089, 7.907, 9.377], [2.095, 3.674, 3.523], [8.102, 0.566, 5.938], [9.396, 7.384, 3.279], [7.392, 5.61, 4.521], [5.419, 8.797, 6.017], [1.386, 9.283, 10.258], [0.631, 1.997, 9.654], [2.037, 3.753, 0.865], [5.764, 1.654, 0.109], [1.01, 0.358, 5.048], [8.245, 4.985, 8.946], [3.551, 6.152, 1.938], [2.354, 0.65, 2.55], [1.97, 5.286, 6.564], [1.545, 7.188, 7.998], [6.153, 2.757, 5.471], [3.023, 9.432, 6.291], [9.771, 10.713, 9.847], [2.122, 7.337, 4.991], [5.551, 0.387, 6.198], [1.222, 10.646, 8.013], [3.986, 0.776, 7.996], [4.187, 2.521, 1.949], [2.345, 4.177, 8.921], [4.897, 4.369, 3.533], [6.354, 9.801, 8.123], [8.691, 3.39, 6.339], [7.888, 8.485, 5.007], [5.881, 3.791, 9.094], [2.349, 2.217, 7.27], [5.07, 10.655, 1.693], [3.418, 1.639, 4.884], [4.604, 6.16, 8.025], [9.971, 3.342, 0.152], [0.449, 7.886, 1.037], [2.939, 6.621, 10.057], [6.602, 8.294, 2.575], [2.971, 0.923, 10.458], [4.643, 6.461, 5.138], [9.058, 6.067, 0.872], [0.565, 3.195, 5.414], [0.523, 5.682, 10.396], [4.254, 8.913, 8.946], [8.394, 2.139, 3.795], [4.568, 8.26, 0.622], [9.549, 10.296, 3.655], [9.03, 9.035, 1.27], [0.158, 8.566, 6.146], [4.571, 4.518, 0.469], [4.288, 3.9, 6.379], [6.776, 9.828, 10.737], [8.451, 1.354, 0.765], [8.7, 9.36, 7.397], [7.281, 7.449, 8.669], [8.632, 2.162, 8.859], [0.694, 5.605, 2.531], [0.072, 2.203, 3.121], [5.819, 6.597, 10.278], [10.496, 5.683, 4.95], [6.652, 5.232, 6.84], [7.468, 0.008, 2.507]], "Ti": [[2.114, 1.112, 8.838], [8.683, 6.686, 4.97], [3.616, 0.987, 1.28], [1.021, 3.955, 10.3], [0.831, 6.827, 6.061], [4.545, 9.947, 7.392], [10.547, 9.73, 0.319], [1.231, 9.967, 6.341], [1.254, 3.663, 7.009], [8.291, 9.001, 2.872], [2.942, 5.785, 8.225], [1.73, 1.584, 3.95], [3.859, 8.104, 5.067], [6.448, 5.495, 8.56]]}}, "structure_relaxed_by_dft": {"cubic_cell_side_angstrom": 10.865, "positions_angstrom": {"Ge": [[8.969, 3.717, 8.081], [8.842, 4.373, 1.055], [10.354, 6.743, 1.897], [4.289, 6.432, 0.35], [8.947, 7.793, 8.119], [9.715, 1.619, 10.165], [5.086, 8.974, 2.166], [6.832, 0.455, 0.916], [7.837, 2.21, 5.437], [5.876, 3.425, 10.812]], "Nb": [[0.124, 4.198, 3.719], [1.082, 7.487, 9.924], [9.418, 0.953, 2.654], [5.615, 4.892, 5.248], [7.247, 9.827, 6.335], [3.441, 4.266, 2.287], [4.402, 2.0, 6.368], [5.944, 8.588, 9.693]], "O": [[10.819, 0.29, 1.393], [7.181, 3.934, 0.994], [3.95, 8.852, 3.462], [10.698, 4.056, 8.145], [9.318, 6.688, 6.817], [9.37, 4.228, 2.755], [10.105, 7.909, 9.394], [2.082, 3.664, 3.533], [8.126, 0.567, 5.963], [9.425, 7.411, 3.289], [7.422, 5.607, 4.527], [5.438, 8.827, 6.048], [1.376, 9.284, 10.287], [0.632, 2.008, 9.658], [2.025, 3.749, 0.866], [5.805, 1.653, 0.076], [1.037, 0.35, 5.052], [8.257, 5.017, 8.988], [3.524, 6.157, 1.929], [2.381, 0.649, 2.551], [1.967, 5.265, 6.578], [1.533, 7.174, 8.016], [6.178, 2.762, 5.463], [3.049, 9.46, 6.317], [9.797, 10.739, 9.877], [2.165, 7.344, 5.046], [5.568, 0.391, 6.217], [1.24, 10.676, 8.022], [4.002, 0.801, 8.012], [4.214, 2.546, 1.893], [2.35, 4.178, 8.956], [4.872, 4.38, 3.545], [6.376, 9.838, 8.151], [8.706, 3.404, 6.371], [7.909, 8.487, 5.032], [5.88, 3.822, 9.127], [2.339, 2.23, 7.282], [5.085, 10.69, 1.687], [3.434, 1.664, 4.894], [4.605, 6.165, 8.045], [9.991, 3.355, 0.142], [0.445, 7.908, 1.043], [2.939, 6.64, 10.067], [6.618, 8.319, 2.587], [2.982, 0.928, 10.477], [4.692, 6.483, 5.162], [9.054, 6.092, 0.887], [0.538, 3.189, 5.419], [0.512, 5.698, 10.473], [4.275, 8.923, 8.957], [8.448, 2.146, 3.824], [4.586, 8.279, 0.627], [9.555, 10.328, 3.673], [9.053, 9.056, 1.278], [0.179, 8.577, 6.165], [4.58, 4.547, 0.482], [4.315, 3.915, 6.39], [6.802, 9.851, 10.763], [8.489, 1.355, 0.779], [8.722, 9.373, 7.407], [7.282, 7.466, 8.671], [8.644, 2.183, 8.884], [0.69, 5.614, 2.545], [0.088, 2.194, 3.121], [5.822, 6.619, 10.288], [10.529, 5.702, 4.967], [6.658, 5.249, 6.861], [7.484, 0.012, 2.522]], "Ti": [[2.125, 1.122, 8.85], [8.711, 6.71, 4.98], [3.625, 0.996, 1.275], [1.016, 3.97, 10.321], [0.844, 6.832, 6.089], [4.564, 9.996, 7.419], [10.574, 9.75, 0.328], [1.249, 9.987, 6.349], [1.224, 3.656, 7.014], [8.311, 9.028, 2.883], [2.942, 5.776, 8.238], [1.744, 1.585, 3.942], [3.891, 8.125, 5.095], [6.455, 5.522, 8.58]]}}, "run_times": ["melt and quench on the learned potential PET-MAD-S 1.6 (with VASP's single points, to correct its pressure), 6 runs (99 to 103 atoms): 8,235 to 9,207 s each on 4 vCPUs (AMD EPYC).", "r²SCAN+rVV10 relaxation in VASP, 6 runs (99 to 103 atoms): 920 to 2,580 s each on 16 vCPUs (AMD EPYC).", "r²SCAN response to a field in VASP, 4 runs (99 to 103 atoms): 2,507 to 3,338 s each on 16 vCPUs (AMD EPYC).", "r²SCAN+rVV10 force constants in VASP, 4 runs (99 to 103 atoms): 1,144 to 1,951 s each on 16 vCPUs (AMD EPYC, Intel Xeon).", "r²SCAN+rVV10 elastic constants in VASP, 6 runs (99 to 103 atoms): 2,133 to 2,699 s each on 16 vCPUs (AMD EPYC, Intel Xeon).", "HSE06 levels in VASP, 4 runs (99 to 103 atoms): 260 to 762 s each on 16 vCPUs (AMD EPYC, Intel Xeon).", "r²SCAN optical spectrum in VASP, 4 runs (99 to 103 atoms): 501 to 1,717 s each on 16 vCPUs (AMD EPYC)."]}